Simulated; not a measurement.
{"formula": "Zr2Rh3In2", "space_group": "R-3m", "property": "optical response and colour of a metal", "method": {"name": "r²SCAN", "program": "dft", "known_error": "In our tests on 21 metals, its reflectance near 633 nm missed the measured one by 4 percentage points in the median, but by 19 to 28 in copper, TiN and AuAl₂, and in an earlier test by 38 in VN."}, "notes": ["The spectrum is that of independent particles, without local fields or spin–orbit coupling. The free electrons' damping isn't calculated, but taken as 0.1 eV. The transitions between bands are smeared by 0.1 eV, and their lifetimes, which would smooth peaks and dips, are left out.", "A reflectance is a flat surface's at normal incidence, and the colour is that of its mirror reflection in daylight. They and ε are means over polarisations. The film is free-standing and has that mean ε, and the sunlight is AM1.5G. The sphere is far smaller than the wavelength, and a value for a range is a mean over photon energy. The dip is the lowest clear local minimum from 390 to 750 nm, and its place is only rough.", "The lowest plasmon is taken as the first energy at which ε₁ rises through zero with an ε₂ under 2, or under 5 if that zero is sharp. The strongest peak of energy loss can lie far higher. Over 8 eV ε₁ often grazes zero, so the plasmon can be many eV wide, and another zero could have counted. Its energy hasn't been tested against measurement."], "values": {"unscreened_plasma_energy_of_free_electrons_eV": 3.45, "least_unscreened_plasma_energy_over_polarisations_eV": 3.16, "polarisation_of_plasmon_and_onset": "along c", "lowest_plasmon_eV": 12.33, "interband_onset_eV": null, "reflectance_percent": {"450 nm": 41, "550 nm": 49, "633 nm": 50, "650 nm": 51}, "permittivity_at_633_nm": {"ε1": 4.1, "ε2": 20}, "dip_in_reflectance": {"wavelength_nm": 440, "reflectance_percent": 41}, "interband_ε2": {"0.5 eV": 40, "0.75 eV": 36, "1 eV": 30, "1.25 eV": 23, "1.5 eV": 17, "2 eV": 19, "3 eV": 14, "5 eV": 12}, "colour_CIELAB": {"L*": 75, "a*": 0, "b*": 7, "C*": 7}, "sunlight_absorbed_by_an_opaque_piece_percent": 49, "daylight_through_a_10_nm_film_percent": 28, "width_of_hyperbolic_range_eV": 0.0, "absorption_of_a_small_sphere_in_water_um2_per_um3": {"400 to 700 nm": 12, "700 to 1350 nm": 5.5}, "mean_interband_ε2_from_800_to_2500_nm": 29}, "structure": {"cell": {"a": 4.597, "c": 21.598}, "sites": [["Zr", "6c", 0, 0, 0.3823], ["Rh", "3a", 0, 0, 0], ["Rh", "6c", 0, 0, 0.258], ["In", "6c", 0, 0, 0.1301]], "relaxed_in": "r²SCAN", "starting_structure": "a calculated one from the Alexandria database"}, "ground_state": {"method": "r²SCAN", "program": "dft", "energy_above_hull_meV_per_atom": 36, "magnetic_order": "none"}, "notes_on_the_results": {"notes": ["The free electrons' plasma energy is 3.45 eV (3.2 across c and 4.0 along c). The plasmon is given for light polarised along c, where the crystal conducts best. That polarisation's ε₁ first rises through zero at 1.40 eV, but with an ε₂ of 19 that is too damped to count as a plasmon. The lowest zero that is sharp, or has little loss, is the plasmon at 12.33 eV.", "Up to 8 eV, the mean ε₂ of the transitions between bands has local peaks of 40 at 0.6 eV and 20 at 4.2 eV. For light polarised along c, the ε₂ of the transitions between bands is already over 1 at 0.3 eV, the lowest energy that is looked at, so no onset is given. A clear window, in which it stays under 1 just above the plasmon, is looked for only where the plasmon lies under 5 eV.", "At 633 nm, by axis, ε is 6.3 + 17i across c and −0.24 + 25i along c. Depending on the polarisation, it reflects 47% across c and 57% along c, a contrast of 11 points by the unrounded values.", "The absorption of a small sphere of it in water has no strong, clear peak between 0.5 and 5 eV, but rises to 45 μm² per μm³ by 5 eV. The sphere's plasmon needs ε₁ near −3.5 and a small ε₂.", "From 0.48 eV to 1.40 eV, ε₁ is negative for one polarisation and positive for another, and that is the widest of several such stretches. But to count as hyperbolic it has to be larger in size than ε₂ in both, and no such range is 0.05 eV wide. Within that stretch it comes nearest at 1.12 eV, where ε is 6.8 + 26i across c and −8.1 + 31i along c."]}, "run_times": {"this_property": ["r²SCAN single point with independent-particle optics (7 atoms, 500 k-points, 115 bands, k·p interpolation between the k-points): 89 s on 4 vCPUs (Intel Xeon)."]}}